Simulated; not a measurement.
{"formula": "Ba2CuO2Se", "space_group": "P4/mmm", "property": "plasma frequency and Fermi velocity", "method": {"name": "r²SCAN", "program": "The DFT code and BoltzTraP2 26.3.1", "known_error": "In our tests on 28 metals, its plasma frequencies missed the measured ones by 13% in the median and were mostly too high, most of all in the magnets Fe and FeSn, at 1.7 and 2.6 times the measured."}, "notes": ["BoltzTraP2 interpolated the bands from 224 irreducible k-points. The sums over the Fermi surface are at 300 K, without spin–orbit coupling. The plasma frequency is Drude's, unscreened. All electrons are taken to have one mean free path λ, which isn't calculated. Correlations that make electrons heavier are left out.", "These are the figures of the magnetic order that is given, and can change much with that order.", "The remaining notes are on the crystal's structure and ground state.", "r²SCAN binds monovalent Cu in oxides too weakly against divalent Cu and the metal, by about 0.1 eV for each Cu atom in our test against measurement. So it makes Cu₂O unstable against CuO and Cu, though the real one is stable.", "Without a U, r²SCAN can turn an insulating oxide or halide with moments into a metal."], "caution": "Some of these results are doubtful; see the notes after them.", "values": {"plasma_frequency_eV": 0.71, "rms_fermi_velocity_1e5_m_per_s": 1.68, "resistivity_times_mean_free_path_1e-16_ohm_m2": 183, "lowest_plasma_frequency_eV": 0.36, "highest_plasma_frequency_eV": 0.83, "resistivity_times_mean_free_path_along_best_axis_1e-16_ohm_m2": 141, "resistivity_times_mean_free_path_along_worst_axis_1e-16_ohm_m2": 447}, "structure": {"cell": {"a": 4.022, "c": 7.464}, "sites": [["Ba", "2g", 0, 0, 0.2479], ["Cu", "1c", 0.5, 0.5, 0], ["O", "2f", 0, 0.5, 0], ["Se", "1d", 0.5, 0.5, 0.5]], "relaxed_in": "r²SCAN", "starting_structure": "a calculated one from the Materials Project"}, "ground_state": {"method": "r²SCAN", "program": "dft", "energy_above_hull_meV_per_atom": 18, "magnetic_order": "antiferromagnetic"}, "notes_on_the_results": {"notes": ["The plasma frequency is 0.83 eV in the ab plane and 0.36 along c, with a root mean square of 0.71. On their own k-mesh, these sums have 0.14 states per eV and atom at the Fermi level.", "The resistivity times λ is 141 × 10⁻¹⁶ Ω m² in the ab plane and 447 along c, with a harmonic mean of 183.", "In this method it has few carriers, whose number rests on a slight overlap of the bands, so these figures are only rough.", "The remaining notes are on the crystal's structure and ground state.", "Only some starts reach its moments, and DFT often gives such a metal moments that the real one lacks, so this one's may not be real."]}, "run_times": {"this_property": ["r²SCAN single point with band energies, 5 runs (12 atoms, 360 k-points, spin-polarised): from 14 s (bands at 42 k-points) to 36 s (bands at 320 k-points) on 16 vCPUs (AMD EPYC), summing to 2.2 min.", "BoltzTraP2, band interpolation and Boltzmann transport, 3 runs (12 atoms, 6 bands): from 2 s (42 irreducible k-points) to 8 s (224 irreducible k-points) on 4 vCPUs (AMD EPYC), summing to 12 s.", "Together these used 35 vCPU-minutes."]}}